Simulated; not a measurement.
{"formula": "CeSi", "space_group": "Pnma", "property": "orbital make-up of the electronic states", "method": {"name": "r²SCAN, with Löwdin's projections of the states", "program": "our DFT code", "known_error": "In our tests on 61 crystals, our DFT code and VASP agreed within 0.05 eV on a centre and 1 point on a share nine times in ten, but another choice of orbitals often changes a share by 10 to 60% of itself, and typically moves a centre by 0.1 eV, or by 0.3 for an early metal's d and 0.7 for a metal's p."}, "notes": ["Our DFT code projects the states on free atoms' orbitals, made orthogonal by Löwdin's method, and our own script averages over energy, so counts and shares are approximate.", "A shell's centre is the mean energy of the middle 80% of its filled states, over all its element's atoms, and its marks are the means around their 10% and 90% points. Its count includes its share of the bonds, so a formally empty shell has one too.", "Energies are from the Fermi level, and states are counted down to −12 eV, or −17 for Ce 5d and Si 3p. A shell may have gaps between its marks, so its centre is a mean and needn't be a level. Weight in a distant band can pull a mark far out, and the centre too.", "Densities of states are of both spins, and are converged to about 5%, except beside narrow peaks and in dips. Those at the Fermi level are averaged over about 0.1 eV, so beside a steep edge they take in its tail.", "The rest of the states lies in shells that aren't named, such as most elements' outer s, or in no orbital, as between the atoms. Most metals' empty p shells aren't projected on, so their neighbours' counts and shares take in part of that weight.", "The d shell of Ce is wide enough to take in part of the neighbours' states, so its weight in the filled states and at the Fermi level can be too high.", "These states are calculated without spin–orbit coupling, which would split Ce 4f.", "The remaining notes are on the crystal's structure and ground state.", "A real form can lie above another if it is made at high pressure or temperature. DFT can also misrank two forms, as r²SCAN puts rutile above anatase, and hcp Co above bcc.", "r²SCAN leaves the 4f electron of trivalent Ce at the Fermi level, which can make an insulator a metal. A partly filled 4f shell has several states in r²SCAN, and a calculation can end in one that is up to 0.1 eV per atom above the lowest.", "r²SCAN can give a metal moments that are too large, or that the real one lacks, and can choose the wrong order."], "caution": "The crystal's structure or ground state is in some doubt; see the notes after the results.", "values": {"filled_shells": {"Ce 5d": {"electrons_per_atom": 2.3, "centre_eV": -2.04, "lower_mark_eV": -6.4, "upper_mark_eV": -0.3}, "Ce 4f": {"electrons_per_atom": 1.1, "centre_eV": -0.36, "lower_mark_eV": -1.5, "upper_mark_eV": -0.1}, "Si 3p": {"electrons_per_atom": 2.8, "centre_eV": -2.78, "lower_mark_eV": -6.1, "upper_mark_eV": -1.2}}, "states_at_the_fermi_level_per_eV_per_atom": 1.15, "mean_states_per_eV_per_atom_in_ranges_from_the_fermi_level": {"−1.5 to 0 eV": 0.84, "−0.3 to 0 eV": 1.56, "0 to 0.3 eV": 0.98, "0 to 1.5 eV": 2.99}, "shares_at_the_fermi_level_percent": {"Ce 4f": 44, "Ce 5d": 40, "Si 3p": 9, "the rest": 7}, "states_at_the_fermi_level_per_eV_per_atom_of_its_element": {"Ce 5d": 0.91, "Ce 4f": 1.01, "Si 3p": 0.22}}, "structure": {"cell": {"a": 8.281, "b": 3.962, "c": 5.962}, "sites": [["Ce", "4c", 0.1795, 0.25, 0.1147], ["Si", "4c", 0.0334, 0.25, 0.6149]], "relaxed_in": "r²SCAN", "starting_structure": "a measured one from the Crystallography Open Database"}, "ground_state": {"method": "r²SCAN", "program": "our DFT code", "energy_above_hull_meV_per_atom": 11, "magnetic_order": "ferromagnetic", "kind_of_order_is_decided_in_this_method": false}, "notes_on_the_results": {"notes": ["Within 1.5 eV of the Fermi level the density of states, per eV and atom and averaged over about 0.1 eV, is highest (6.44) at +1.40 eV. Within 1.5 eV of the Fermi level it is lowest (0.48) at −1.10 eV.", "The remaining notes are on the crystal's structure and ground state.", "The crystal lies 11 meV per atom above another structure of this formula, one built by analogy with a form of LaSi, in space group Cmcm.", "The magnetic order is undecided, since the lowest states are too close to rank with confidence."]}, "run_times": {"this_property": ["Our DFT code, r²SCAN single point with density of states (8 atoms, 270 k-points, 1,496-point k-mesh for the density of states, spin-polarised): 99 s on 16 vCPUs (AMD EPYC)."]}}